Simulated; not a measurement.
{"formula": "Ag5SiS4", "space_group": "Pmmn", "property": "band gap", "method": {"name": "HSE06, without phonons or spin–orbit coupling", "program": "dft", "known_error": "In our tests HSE06 closed several narrow gaps, of up to 0.3 eV, and an optical one of 0.75 eV. A zero can also be false where the real crystal has a lower symmetry."}, "notes": ["The calculation keeps the crystal's symmetry, so it could miss a gap that needs orbitals or charges to order, or atoms to pair."], "values": {"band_gap_eV": 0.0}, "structure": {"origin_choice": 2, "cell": {"a": 7.422, "b": 10.128, "c": 5.772}, "sites": [["Ag", "2a", 0.25, 0.25, 0.1423], ["Ag", "8g", 0.0571, 0.1069, 0.7926], ["Si", "2b", 0.25, 0.75, 0.7486], ["S", "4e", 0.25, 0.5799, 0.9717], ["S", "4f", 0.5032, 0.25, 0.4405]], "relaxed_in": "r²SCAN", "starting_structure": "a calculated one from the Alexandria database"}, "ground_state": {"method": "r²SCAN", "program": "dft", "energy_above_hull_meV_per_atom": 104, "band_gap_eV": 0.0, "magnetic_order": "none"}, "run_times": {"this_property": ["HSE06 single point with band energies (20 atoms, 54 k-points, bands at 9 k-points): 63 s on 32 vCPUs (Intel Xeon).", "HSE06 single point (20 atoms, 54 k-points): 37 s on 32 vCPUs (Intel Xeon).", "Together these used 53 vCPU-minutes."]}}